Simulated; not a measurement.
{"formula": "CdC4N2H4Cl2", "space_group": "C2/m", "property": "point defect", "of": {"defect": "O on Cl's site"}, "method": {"name": "r²SCAN+rVV10 supercell at one k-point, searched from several starting structures in PBEsol, corrected for its size, and set against HSE06's band edges", "program": "VASP 6.6.1, with our DFT code for the band edges and the permittivity, and pydefect 0.10.1 for the correction", "known_error": "Twenty-four acceptors' levels were 0.26 eV from measured ones on average, and mostly too deep; formation energies were 0.5 eV off for Schottky and Frenkel pairs, nearly all in halides, and a like calculation of neutral oxygen vacancies was 0.8 eV off."}, "notes": ["Charges from +3 to −1 were calculated, in a supercell of 78 atoms whose images lie 9.9 Å apart. There, at one mean-value k-point, away from Γ, VASP relaxed 20 defect structures with PBEsol, and then, with r²SCAN+rVV10, the best at each charge that the defect held. A relaxation stops, often at its first step in the second functional, once it is predicted to gain under 4 meV more in the first or 8 meV in the second, and that gain is counted. One that runs out of steps may have up to 50 meV left. The size correction (after Kumagai and Oba) uses a static permittivity of 4.3 to 5.3 by axis.", "The remaining notes are on the crystal's structure and ground state.", "The gap in r²SCAN+rVV10 is typically 20 to 30% too narrow, by our tests."], "caution": "Some of these results are doubtful; see the notes after them.", "values": {"stable_charges": null, "transition_levels": null, "formation_energy_with_fermi_level_at_valence_band_top_eV": null, "formation_energy_with_fermi_level_in_mid_gap_eV": null}, "structure": {"cell": {"a": 11.722, "b": 7.524, "c": 3.725, "beta": 94.37}, "sites": [["Cd", "2a", 0, 0, 0], ["C", "8j", 0.0912, 0.4078, 0.9104], ["N", "4g", 0, 0.3164, 0], ["H", "8j", 0.1647, 0.3332, 0.8348], ["Cl", "4i", 0.1578, 0, 0.537]], "relaxed_in": "r²SCAN+rVV10", "starting_structure": "a measured one from the Crystallography Open Database"}, "ground_state": {"method": "r²SCAN+rVV10", "program": "our DFT code", "energy_above_hull_meV_per_atom": 196, "magnetic_order": "none"}, "notes_on_the_results": {"notes": ["The band edges are HSE06's, by our DFT code, 3.8 eV apart. Aligned by the mean electrostatic potential, HSE06's valence-band top lies 0.56 eV below r²SCAN+rVV10's, and its conduction-band bottom 0.48 eV above r²SCAN+rVV10's, whose gap is 2.81 eV with the supercell's settings. Unless it is said below, a deep level stays put while those edges move, so its depth changes by that edge's shift.", "The defect's levels aren't settled, since at a charge of +1 a run didn't finish or didn't settle.", "The study goes on without counting those runs of the defect, so none of the numbers below is settled. As the Fermi level rises through the gap, the defect's charge goes from +1 to 0, then −1. (+1/0) lies 1.22 eV above the valence-band top and 2.63 eV below the conduction-band bottom. (0/−1) lies 2.64 eV above the valence-band top and 1.21 eV below the conduction-band bottom. A missing state could only deepen the acceptor level.", "At a charge of −1, it has 2 Cd at 2.09 to 2.12 Å and 4 H at 2.60 to 2.96 Å, where Cl had 2 Cd at 2.62 Å and 4 H at 2.74 to 2.87 Å, and lies 0.3 Å off the site. At a charge of 0, with one unpaired electron and 90% of the atoms' spin on one O, it has 2 Cd at 2.22 Å and 2 H at 2.67 to 2.80 Å, where Cl had 2 Cd at 2.62 Å and 4 H at 2.74 to 2.87 Å (of which 2 H are now 3.33 to 3.40 Å away), and lies 0.6 Å off the site. At a charge of +1, it has 1 Cl at 1.68 Å and 2 Cd at 2.20 to 2.23 Å, where Cl had 2 Cd at 2.62 Å and 4 H at 2.74 to 2.87 Å (of which 4 H are now 3.67 to 4.88 Å away), and lies 2.4 Å off the site.", "Formation energy, not settled: 2.91 eV with the Fermi level in mid-gap (1.70 eV at the valence-band top and 1.70 eV at the conduction-band bottom), with chemical potentials, counted from the elements at 0 K, of −2.51 eV for O and −2.04 eV for Cl, in equilibrium with elemental C, solid CdCl₂ from the Materials Project, solid Cd(NH₃)₂Cl₂ from the Materials Project, solid CdCN₂ from the Materials Project and solid CdCO₃ from the Materials Project. By these energies the crystal can't form from Cl₂, H₂ and N₂ at 1000 K and 1 bar (−1.20 eV for Cl, −0.71 eV for H and −1.03 eV for N), so, of the growths that its competing phases allow, the one that needs the least of those gases is taken, whether or not it is the best. These energies put the crystal 194 meV per atom above its competing phases of other formulas, so it is taken as level with them, which narrows the chemical potentials' range or fixes them.", "At a charge of −1 the defect can capture a hole from the valence-band top, which frees 2.64 eV. Its luminescence isn't settled, since its levels aren't, so these numbers are only for information. The atoms then move, by 5.9 amu^½ Å in mass-weighted distance, and give 0.72 eV to phonons, so the emission peaks at 1.92 eV. Of that relaxation, 0.22 eV is the correction for the cell's size, mostly for the ions' polarisation beyond it. The motion and its forces are only those within the cell. By the forces that set off that motion, the phonons' mean energy is 46 meV, and so the Huang–Rhys factor is 16. That makes the band 0.43 eV wide at half its height in the cold, and 0.51 eV at 300 K. The two states' parabolas cross 1.3 eV up, which is the classical barrier to capture without light. Any error in HSE06's gap passes into these energies.", "At a charge of +1 at least one starting structure didn't settle, or rearranged the whole cell, and is left out.", "At a charge of +1 it has moved so far that it is really an interstitial beside a vacancy. Only the nearest neighbours are listed, so longer bonds may be left out."]}, "run_times": {"this_property": ["Our DFT code, r²SCAN single point, 2 runs (13 atoms): 7 s (54 k-points) and 14 s (240 k-points) on 4 vCPUs (AMD EPYC).", "Our DFT code, r²SCAN single point with band energies (13 atoms, 54 k-points, bands at 118 k-points): 6 s on 16 vCPUs (AMD EPYC).", "Our DFT code, r²SCAN single point with band energies, 2 runs (13 atoms, 54 k-points): 6 s (bands at 35 k-points) and 6 s (bands at 15 k-points) on 4 vCPUs (AMD EPYC).", "Our DFT code, HSE06 single point with band energies (13 atoms, 54 k-points, bands at 4 k-points): 40 s on 16 vCPUs (Intel Xeon).", "Our DFT code, r²SCAN single point with band energies (13 atoms, 135 k-points, bands at 4 k-points): 11 s on 4 vCPUs (AMD EPYC).", "Our DFT code, r²SCAN DFPT Γ-point phonons, permittivity and Born charges with their ground state (13 atoms, 54 k-points, further k-points of its own for the field's response): 19 s on 16 vCPUs (AMD EPYC).", "pydefect, finite-size charge corrections, 21 runs: 2 to 3 s each on 4 vCPUs, summing to 55 s.", "Its runs, timed or not, include those on the perfect crystal, and any on an element, but not those behind its hull of competing phases."]}}